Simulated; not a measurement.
{"formula": "Ti2Ni2GaSb", "space_group": "I-42d", "property": "surface energy and band edges", "of": {"face": "(1 0 1)", "termination": "half a plane of Ni, with TiSb at 0.67 Å, Ni at 1.32 Å and TiGa at 1.96 Å beneath it as cut"}, "method": {"name": "r²SCAN on a slab, with HSE06 for the band edges that are marked so", "program": "dft", "known_error": "In our tests on ten faces, ionisation energies were on average 0.4 eV off in HSE06 and 0.8 in r²SCAN, and up to 1.1 and 1.7 too low (MgO), and seven faces' affinities 0.3 and 0.4 eV off on average, and up to 0.9 and 1.2; the surface energy is untested."}, "notes": ["The slab has no spin, so any moment that Ni would take up at the face is left out.", "The band edges are the crystal's own, and leave out the face's states in the gap.", "The cut leaves half of one plane on each side, and a face that ends in a whole plane can have very different values.", "The cut breaks 10.7 Ti–Ni (2.44 to 2.57 Å), 10.7 Ti–Sb (2.89 to 2.97 Å), 8.0 Ni–Sb (2.52 Å), 5.4 Ti–Ga (2.89 Å) and 2.7 Ni–Ga (2.49 Å) bonds per nm², for the two new faces together.", "The slab is bare and stoichiometric. A learned potential (PET-OMat) chose its cut and starting positions, from which r²SCAN relaxed it, with its middle held. A reconstruction may have been missed.", "The values leave out spin–orbit coupling.", "The remaining notes are on the crystal's structure and ground state.", "In an intermetallic compound, boride, carbide or silicide of a transition metal, the gap in r²SCAN can be too wide as well as too narrow."], "structure": {"cell": {"a": 5.783, "c": 11.537}, "sites": [["Ti", "8c", 0, 0, 0.2422], ["Ni", "8d", 0.2453, 0.25, 0.125], ["Ga", "4a", 0, 0, 0], ["Sb", "4b", 0, 0, 0.5]], "relaxed_in": "r²SCAN", "starting_structure": "a calculated one from the Open Quantum Materials Database", "slab": {"atoms": 72, "thickness_A": 15.5, "surface_cell": {"a": 5.78, "b": 12.91, "gamma": 90.0}}}, "values": {"surface_energy_J_per_m2": 2.01, "ionisation_energy_eV": 4.5, "electron_affinity_eV": 3.87, "ionisation_energy_hse06_eV": 4.56, "electron_affinity_hse06_eV": 3.85, "gap_at_face_eV": 0.21, "filled_surface_states_above_valence_top_eV": 0.27, "empty_surface_states_below_conduction_bottom_eV": 0.14, "tensile_surface_stress_averaged_over_directions_N_per_m": 1.8, "outer_atoms_move_out_from_slab_middle_A": {"Ni": -0.22}}, "ground_state": {"method": "r²SCAN", "program": "dft", "energy_above_hull_meV_per_atom": 0, "magnetic_order": "none"}, "notes_on_the_results": {"notes": ["Another cut of this face gives 2.01 J/m², as the mean of its two sides."]}, "run_times": {"this_property": ["The learned potential PET-OMat, first guess at the structure, which DFT may not use (12 atoms): 8 s on 4 vCPUs (Intel Xeon).", "The learned potential PET-OMat, screening and relaxations of candidate slabs, 3 runs (at most 128 atoms): from 39 s (1 face) to 6.3 min (13 faces) on 16 vCPUs, summing to 7.7 min.", "r²SCAN single point, 21 runs: from 16 s (48 atoms, 6 k-points, cell with vacuum) to 3.9 min (72 atoms, 56 k-points, cell with vacuum) on 16 vCPUs, summing to 23 min.", "r²SCAN single point, 7 runs: from 27 s (12 atoms, 150 k-points) to 79 s (24 atoms, 105 k-points) on 4 vCPUs (Intel Xeon), summing to 5.1 min.", "r²SCAN relaxation in a fixed cell, 13 runs (cell with vacuum): from 13 s (24 atoms, 16 k-points, 4 steps) to 2.7 min (72 atoms, 30 k-points, 4 steps) on 16 vCPUs, summing to 13 min.", "r²SCAN single point with band energies, 3 runs (cell with vacuum): from 60 s (36 atoms, 20 k-points, bands at 29 k-points) to 4.3 min (72 atoms, 56 k-points, bands at 16 k-points) on 16 vCPUs (AMD EPYC), summing to 7.7 min.", "r²SCAN single point with band energies, 2 runs (12 atoms, bands at 1 k-point): 8 s (75 k-points) and 11 s (5×5×5 k-mesh) on 4 vCPUs (Intel Xeon).", "HSE06 single point with band energies (12 atoms, 75 k-points, bands at 2 k-points): 30 s on 16 vCPUs (AMD EPYC).", "HSE06 single point, 5 runs (cell with vacuum): from 70 s (24 atoms, 9 k-points) to 4.4 min (48 atoms, 9 k-points) on 16 vCPUs, summing to 13 min.", "Together these used 18 vCPU-hours.", "These runs were for 5 cuts of its faces together."]}}